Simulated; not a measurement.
{"formula": "BiSiTe3", "space_group": "R-3", "property": "Raman spectrum", "method": {"name": "harmonic modes at Γ, from force constants by displacements in r²SCAN+rVV10, and Born charges and Raman tensors by perturbation theory in r²SCAN, with Placzek's formula for a powder's areas at 532 nm and 300 K, off resonance", "program": "The DFT code, with our own scripts for the modes, their symmetries and their areas", "known_error": "In our tests on 40 insulators, half of 110 measured Raman lines were met within 1.4%, and nine in ten within 7%; the line of largest area was the one that is measured strongest in 8 of 10 crystals (whose spectra we took from memory), and no efficiency was set against a measured one."}, "notes": ["Strongest means of largest area. Widths aren't calculated, and a narrow line may stand taller.", "Only a few kinds of bond are examined in naming a mode's motion, so it may also stretch others.", "The vibrations are calculated without spin–orbit coupling, which can shift them with such heavy atoms.", "The remaining notes are on the crystal's structure and ground state.", "The ground state's two gaps alone don't show whether spin–orbit coupling has inverted the bands.", "Without spin–orbit coupling, the gap in r²SCAN+rVV10 of a compound of Pb, Bi or Po can be far wider than the real one, as it is in PbTe and Bi₂Te₃.", "With spin–orbit coupling a gap in r²SCAN+rVV10 is usually too narrow, unless the bands are inverted, so it needn't be nearer the real one than the gap without."], "caution": "Some of these results are doubtful; see the notes after them.", "structure": {"cell": {"a": 7.302, "c": 21.84}, "sites": [["Bi", "6c", 0, 0, 0.1671], ["Si", "6c", 0, 0, 0.4471], ["Te", "18f", 0.002, 0.3272, 0.591]], "relaxed_in": "r²SCAN+rVV10", "starting_structure": "a calculated one from the Open Quantum Materials Database"}, "values": {"lines_allowed_by_symmetry": 10, "strongest_line_cm-1": 110, "strongest_line_percent_of_area": 54, "strongest_line_efficiency_1e-9_per_cm_per_sr": 33000, "total_efficiency_1e-9_per_cm_per_sr": 62000, "lines": [{"frequency_cm-1": 31, "symmetry": "Ag", "area_percent_of_strongest": null, "kinetic_energy_and_motion": "Bi 60%, Te 40%"}, {"frequency_cm-1": 64, "symmetry": "Eg", "area_percent_of_strongest": 4, "kinetic_energy_and_motion": "Bi 53%, Te 47%"}, {"frequency_cm-1": 74, "symmetry": "Ag", "area_percent_of_strongest": "<1", "kinetic_energy_and_motion": "Te 60%, Bi 40%; turns Si₂Te₆ groups"}, {"frequency_cm-1": 82, "symmetry": "Eg", "area_percent_of_strongest": 46, "kinetic_energy_and_motion": "Te 90%; bends Si₂Te₆ groups"}, {"frequency_cm-1": 100, "symmetry": "Eg", "area_percent_of_strongest": 21, "kinetic_energy_and_motion": "Te 68%, Bi 31%; stretches Bi–Te"}, {"frequency_cm-1": 105, "symmetry": "Eg", "area_percent_of_strongest": 2, "kinetic_energy_and_motion": "Te 86%; bends Si₂Te₆ groups"}, {"frequency_cm-1": 110, "symmetry": "Ag", "area_percent_of_strongest": 100, "kinetic_energy_and_motion": "Te 100%; bends Si₂Te₆ groups"}, {"frequency_cm-1": 139, "symmetry": "Ag", "area_percent_of_strongest": 8, "kinetic_energy_and_motion": "Te 99%; stretches Si–Te symmetrically"}, {"frequency_cm-1": 341, "symmetry": "Eg", "area_percent_of_strongest": 4, "kinetic_energy_and_motion": "Si 90%; stretches Si–Te antisymmetrically"}, {"frequency_cm-1": 495, "symmetry": "Ag", "area_percent_of_strongest": "<1", "kinetic_energy_and_motion": "Si 99%; stretches Si–Si"}], "optical_modes_by_where_symmetry_allows_them": {"Raman": "5Ag + 5Eg", "infrared": "4Au + 4Eu"}, "mean_electronic_permittivity": 13.13}, "ground_state": {"method": "r²SCAN+rVV10", "program": "dft", "energy_above_hull_meV_per_atom": 0, "magnetic_order": "none"}, "notes_on_the_results": {"notes": ["Its lines under 50 cm⁻¹ aren't counted among the strongest, in the shares or in the efficiencies. They lie close to the laser's own line, and their areas go nearly as the inverse square of an unsure frequency. As calculated, and in percent of the strongest line above 50 cm⁻¹, the area is under 1 at 31 cm⁻¹.", "In the vibration at 110 cm⁻¹, with the largest move of an atom taken as 0.1 Å, the first-order changes of length include +0.04 Å for Si–Si (2.31 Å long), +0.02 Å for Si–Te (2.52 Å long) and +0.06 to +0.07 Å for Bi–Te (3.16 to 3.17 Å long).", "With a least direct gap of only 1.02 eV in r²SCAN+rVV10, the Raman strengths are rough, and in our test a gap of 1.2 eV gave ZnO the wrong strongest line. They grow fast as a gap narrows, so any error in the gap shows in them, and a laser of 2.33 eV that is near the real gap, or above it, gives other strengths, by resonance.", "A separate calculation of its harmonic spectrum, by frozen waves, found no imaginary mode at its own wavevectors."]}, "run_times": {"this_property": ["r²SCAN+rVV10 finite-difference Γ-point phonons with their ground state (10 atoms, 81 k-points): 74 s on 16 vCPUs (AMD EPYC).", "r²SCAN DFPT permittivity and Born charges with their ground state (10 atoms, 81 k-points, further k-points of its own for the field's response): 1.7 min on 16 vCPUs (AMD EPYC).", "r²SCAN DFPT Raman tensors and χ⁽²⁾ with their ground state (10 atoms, 4×4×4 k-mesh, 8×8×8 k-mesh for the density and further k-points of its own for the field's response): 9.2 min on 16 vCPUs (AMD EPYC).", "Together these used 3.2 vCPU-hours."]}}